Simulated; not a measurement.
{"material": "amorphous Sb₁₂Te₅₄Se₃₄", "family": "selector and phase-change alloys", "design": {"base": "Te", "second": "Sb", "second_percent": 12, "third": "Se", "third_percent": 34, "fourth": null, "fourth_percent": 0}, "nominal_atomic_percent": {"Sb": 12.0, "Se": 34.0, "Te": 54.0}, "method": "One cell of this glass, which learned potentials quenched from the melt and DFT then relaxed. One cell's values scatter about the glass's. The melts were cooled under a load, which was chosen to bring six trial glasses near their measured densities. So fast a quench leaves more disorder than a real glass has, and the composition may really crystallise or unmix. VASP then calculated the cells in r²SCAN+rVV10 at one k-point, without spin. A cell counts as relaxed if no force is over 0.15 eV/Å. A learned potential proposes how the ions follow a strain or a field, and directions in which it slides are pinned. That can leave one cell's modulus a fifth too high. The moduli are Voigt's averages, an upper bound. Neighbours are counted within 0.4 Å of the sum of their covalent radii but not across four-membered rings, and their means are over the atoms. The mean bond length averages each kind of bond's median. The formation energy is from the elements' crystals and molecules, whose runs had their own cutoff and k-meshes, with no correction. The electrons' responses are plain r²SCAN's. The spectrum is of independent electrons on a finer mesh, with the empty bands raised by HSE06's shift. Tauc's line is fitted where α is 100,000 to 400,000 per cm. The index is at 1550 nm, from that spectrum alone. The index leaves out the defects' absorption, below the Tauc gap or under 0.25 eV in r²SCAN. A nearly gapless cell's index can be a fifth from the others'.", "check_against_measurements": {"summary": "Against measurements on chalcogenide films and glasses, this method's mean error, and its root-mean-square error in a change, were: density 3% low and 4% (32 cases, and 1 with no value); Young's modulus 14% low and 20% (32 cases); index 7% high and 11% (18 cases); dielectric constant κ 4% high and 24% (8 cases, and 2 with no value); Tauc gap 22% low and 29% (27 cases). Over amorphous materials of all sorts, they were 1% high and 2% for 50 bond lengths, and 1% high and 13% for 53 coordination numbers. Between like materials the Tauc gap did no better than predicting no change. There were too few cases to judge dielectric constant κ. No formation energy or thermal conductivity was compared.", "properties": {"density": {"bar": "met", "least_change_taken_as_resolved": "10%"}, "Young's modulus": {"bar": "missed, with an error in a change of 20%, against a bar of 13% and 44% for predicting no change", "least_change_taken_as_resolved": "22%"}, "refractive index": {"bar": "missed, with an error in a change of 11%, against a bar of 3.5% and 22% for predicting no change", "least_change_taken_as_resolved": "13%"}, "mean bond length": {"bar": "missed, with an error in a change of 2.7% among films, against a bar of 2% and 22% for predicting no change", "least_change_taken_as_resolved": "4%"}, "mean coordination number": {"bar": "missed, with an error in a change of 13% (15% among films), against a bar of 10% and 69% for predicting no change", "least_change_taken_as_resolved": "17%"}}, "failed": {"Tauc gap, between like materials": "an error in a change of 29%, against a bar of 9% and 24% for predicting no change"}}, "atoms_in_the_cell": {"Sb": 12, "Se": 34, "Te": 54}, "density_g_per_cm3": 5.41, "youngs_modulus_gpa": 18.467, "mean_coordination": 2.32, "mean_bond_length_angstrom": 2.72, "formation_energy_ev_per_atom": 0.041, "bulk_modulus_gpa": 16.911, "shear_modulus_gpa": 7.006, "failures": [], "structure_from_the_learned_potential": {"cubic_cell_side_angstrom": 14.855, "positions_angstrom": {"Sb": [[10.638, 14.527, 6.142], [5.242, 11.952, 0.233], [13.014, 7.745, 2.651], [7.799, 4.32, 4.487], [11.257, 11.06, 4.666], [6.251, 10.494, 7.976], [8.41, 8.566, 5.002], [8.294, 11.503, 2.35], [4.08, 0.662, 4.512], [8.686, 10.689, 13.479], [4.624, 11.879, 4.714], [3.786, 5.528, 14.612]], "Se": [[14.404, 11.631, 3.356], [6.271, 13.474, 2.143], [6.221, 12.708, 9.489], [0.088, 7.488, 13.429], [1.401, 10.219, 10.438], [9.811, 12.45, 0.28], [7.22, 9.803, 0.638], [10.195, 9.393, 2.911], [1.192, 3.304, 14.282], [6.319, 9.843, 3.925], [3.869, 10.622, 6.877], [10.576, 8.671, 13.899], [9.87, 3.102, 3.181], [8.795, 1.616, 5.766], [3.404, 13.907, 14.164], [10.607, 10.765, 10.932], [6.439, 7.665, 6.803], [3.014, 6.963, 7.821], [2.302, 13.687, 5.346], [0.442, 3.68, 6.777], [12.282, 1.541, 5.531], [6.813, 12.926, 13.272], [6.184, 4.346, 14.431], [9.47, 10.552, 6.481], [11.597, 7.898, 8.665], [5.969, 14.434, 6.002], [7.363, 6.319, 2.827], [3.241, 10.577, 2.838], [9.396, 14.143, 11.465], [3.481, 2.703, 6.006], [4.348, 7.875, 0.668], [11.028, 3.704, 8.225], [12.93, 9.919, 0.333], [10.357, 13.483, 3.778]], "Te": [[12.975, 7.912, 10.843], [0.989, 7.829, 2.274], [4.834, 9.456, 10.188], [2.237, 13.394, 8.117], [0.823, 9.848, 14.448], [13.548, 5.59, 6.529], [6.893, 8.278, 11.903], [1.67, 12.727, 10.945], [3.509, 9.223, 13.505], [1.611, 12.344, 1.996], [3.522, 4.567, 2.438], [4.914, 6.601, 3.76], [12.514, 5.133, 3.971], [12.577, 4.698, 11.719], [0.793, 9.252, 6.116], [5.616, 3.227, 7.378], [4.623, 12.977, 11.647], [14.4, 0.584, 1.775], [0.686, 7.236, 9.051], [4.652, 1.253, 14.606], [9.292, 8.545, 9.808], [14.536, 14.412, 14.029], [4.491, 6.606, 9.856], [1.023, 5.167, 10.949], [6.08, 2.602, 2.696], [8.058, 6.257, 8.184], [13.062, 14.114, 9.103], [8.895, 2.166, 8.291], [3.731, 2.423, 12.013], [10.087, 12.761, 9.427], [14.423, 0.159, 5.148], [8.847, 6.826, 13.717], [11.027, 1.886, 14.294], [0.655, 0.733, 8.648], [9.697, 4.985, 11.803], [1.715, 6.949, 4.79], [13.028, 8.61, 5.606], [10.223, 4.489, 1.019], [0.673, 2.709, 4.424], [6.144, 4.048, 11.869], [8.308, 0.922, 2.507], [13.261, 12.621, 6.766], [8.349, 1.254, 14.204], [7.804, 1.63, 11.396], [11.925, 14.402, 12.725], [13.635, 10.627, 10.731], [5.905, 0.561, 8.395], [13.991, 3.485, 0.849], [3.039, 3.86, 9.458], [0.709, 1.646, 12.291], [12.304, 2.47, 10.099], [13.03, 6.244, 14.774], [10.005, 5.896, 6.067], [12.586, 12.113, 1.499]]}}, "structure_relaxed_by_dft": {"cubic_cell_side_angstrom": 15.018, "positions_angstrom": {"Sb": [[10.586, 14.53, 6.515], [5.235, 11.894, 0.195], [13.304, 8.058, 2.614], [7.968, 4.466, 4.438], [11.263, 11.21, 4.728], [6.333, 10.74, 8.16], [8.492, 8.659, 5.009], [8.24, 11.553, 2.377], [4.379, 0.704, 4.506], [8.848, 10.637, 13.714], [4.82, 12.091, 4.575], [3.477, 5.547, 0.03]], "Se": [[14.602, 11.846, 3.283], [6.161, 13.446, 2.063], [6.447, 12.96, 9.564], [14.864, 7.378, 13.514], [1.555, 10.374, 10.731], [9.809, 12.506, 0.333], [7.253, 9.806, 0.673], [10.265, 9.558, 2.972], [0.966, 3.341, 13.966], [6.337, 9.895, 3.973], [4.009, 10.938, 6.942], [10.695, 8.671, 14.331], [10.374, 3.427, 3.358], [9.126, 1.817, 6.097], [3.441, 13.882, 14.227], [10.866, 10.872, 11.295], [6.491, 7.865, 6.805], [3.257, 6.923, 7.837], [2.485, 13.946, 5.032], [0.51, 3.886, 6.795], [12.281, 1.294, 5.714], [6.867, 12.868, 13.428], [5.812, 4.347, 14.505], [9.586, 10.454, 6.603], [11.83, 8.39, 8.657], [6.236, 14.716, 6.051], [7.645, 6.265, 2.59], [3.306, 10.656, 2.93], [9.32, 14.373, 11.691], [3.56, 2.698, 5.994], [4.433, 7.822, 0.704], [11.478, 3.757, 8.669], [12.915, 10.253, 0.149], [10.038, 13.493, 4.173]], "Te": [[13.191, 8.08, 10.901], [1.127, 7.943, 2.226], [4.942, 9.699, 10.429], [2.358, 13.313, 7.779], [0.75, 9.623, 14.549], [13.827, 5.991, 6.567], [7.101, 8.253, 12.124], [1.838, 12.934, 10.682], [3.4, 8.981, 13.662], [1.668, 12.231, 1.781], [3.684, 4.393, 2.626], [5.315, 6.33, 3.853], [12.923, 5.491, 3.962], [12.085, 4.002, 12.734], [1.138, 9.469, 6.004], [5.756, 3.32, 7.187], [4.8, 13.078, 11.697], [0.693, 0.821, 1.747], [0.903, 7.467, 8.756], [4.486, 1.138, 14.692], [9.504, 8.537, 9.853], [14.437, 14.504, 14.717], [4.688, 6.978, 9.965], [0.548, 5.332, 10.536], [6.605, 2.515, 2.546], [8.076, 6.389, 8.145], [13.076, 14.262, 9.311], [9.182, 2.476, 8.531], [3.365, 2.389, 11.848], [10.391, 12.87, 9.837], [14.492, 0.002, 5.523], [9.123, 6.731, 13.542], [10.754, 2.06, 14.498], [0.529, 0.52, 8.115], [10.376, 5.855, 11.177], [1.978, 7.118, 4.778], [13.485, 8.904, 5.695], [10.427, 4.948, 1.227], [0.387, 2.645, 4.598], [5.67, 4.139, 11.952], [9.075, 1.265, 2.627], [13.0, 12.497, 7.15], [7.308, 1.253, 14.305], [7.548, 1.871, 11.683], [11.492, 14.815, 13.132], [13.96, 10.731, 11.031], [5.959, 0.821, 8.359], [14.568, 3.441, 1.061], [2.353, 3.546, 9.502], [0.356, 1.216, 12.575], [12.692, 2.425, 10.483], [13.099, 6.2, 0.167], [10.092, 6.029, 6.211], [12.6, 12.282, 1.629]]}}, "run_times": ["melt and quench on a learned NEP in LAMMPS, and an anneal on PET-MAD-S 1.6, 6 runs (100 atoms): 1,033 to 1,471 s each on 4 vCPUs (AMD EPYC).", "r²SCAN+rVV10 relaxation in VASP, 6 runs (100 atoms): 1,465 to 3,945 s each on 16 vCPUs (AMD EPYC, Intel Xeon).", "a step, with no result, 4 runs: 115 to 6,119 s each on 16 vCPUs (AMD EPYC, Intel Xeon).", "r²SCAN+rVV10 elastic constants in VASP, 6 runs (100 atoms): 1,073 to 3,930 s each on 16 vCPUs (AMD EPYC).", "HSE06 levels in VASP, 4 runs (100 atoms): 220 to 370 s each on 16 vCPUs (AMD EPYC, Intel Xeon).", "r²SCAN optical spectrum in VASP, 4 runs (100 atoms): 606 to 1,070 s each on 16 vCPUs (AMD EPYC)."]}